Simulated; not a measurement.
{"formula": "TiTa2Nb", "space_group": "Fm-3m", "property": "optical response and colour of a metal", "method": {"name": "r²SCAN", "program": "dft", "known_error": "In our tests on 21 metals, its reflectance near 633 nm missed the measured one by 4 percentage points in the median, but by 19 to 28 in copper, TiN and AuAl₂, and in an earlier test by 38 in VN."}, "notes": ["The spectrum is that of independent particles, without local fields or spin–orbit coupling. The free electrons' damping isn't calculated, but taken as 0.1 eV. The transitions between bands are smeared by 0.1 eV, and their lifetimes, which would smooth peaks and dips, are left out.", "A reflectance is a flat surface's at normal incidence, and the colour is that of its mirror reflection in daylight. They and ε are means over polarisations. The film is free-standing and has that mean ε, and the sunlight is AM1.5G. The sphere is far smaller than the wavelength, and a value for a range is a mean over photon energy. The dip is the lowest clear local minimum from 390 to 750 nm, and its place is only rough.", "These are the figures of the magnetic order that is given, and can change much with that order. The plasma energy and colour can be far off if the moments are false.", "The lowest plasmon is taken as the first energy at which ε₁ rises through zero with an ε₂ under 2, or under 5 if that zero is sharp. The strongest peak of energy loss can lie far higher. Over 8 eV ε₁ often grazes zero, so the plasmon can be many eV wide, and another zero could have counted. Its energy hasn't been tested against measurement.", "The remaining notes are on the crystal's structure and ground state.", "r²SCAN can give a metal moments that are too large, or that the real one lacks, and can choose the wrong order."], "structure": {"cell": {"a": 6.586}, "sites": [["Ti", "4a", 0, 0, 0], ["Ta", "8c", 0.25, 0.25, 0.25], ["Nb", "4b", 0.5, 0.5, 0.5]], "relaxed_in": "r²SCAN", "starting_structure": "a calculated one from the Alexandria database"}, "values": {"unscreened_plasma_energy_of_free_electrons_eV": 7.11, "lowest_plasmon_eV": 13.6, "interband_onset_eV": null, "reflectance_percent": {"450 nm": 47, "550 nm": 43, "633 nm": 49, "650 nm": 53}, "permittivity_at_633_nm": {"ε1": -2.7, "ε2": 11}, "dip_in_reflectance": {"wavelength_nm": 530, "reflectance_percent": 42}, "interband_ε2": {"0.5 eV": 54, "0.75 eV": 36, "1 eV": 24, "1.25 eV": 17, "1.5 eV": 12, "2 eV": 10, "3 eV": 17, "5 eV": 14}, "plasmonic_quality_−ε1/ε2_at_633_nm": 0.25, "colour_CIELAB": {"L*": 72, "a*": 5, "b*": -3, "C*": 6}, "sunlight_absorbed_by_an_opaque_piece_percent": 35, "daylight_through_a_10_nm_film_percent": 35, "absorption_of_a_small_sphere_in_water_um2_per_um3": {"400 to 700 nm": 16, "700 to 1350 nm": 4.9}, "mean_interband_ε2_from_800_to_2500_nm": 26}, "ground_state": {"method": "r²SCAN", "program": "dft", "energy_above_hull_meV_per_atom": 61, "magnetic_order": "ferromagnetic"}, "notes_on_the_results": {"notes": ["The mean ε₁ first rises through zero at 2.10 eV, but with an ε₂ of 11 that is too damped to count as a plasmon. The lowest zero that is sharp, or has little loss, is the plasmon at 13.60 eV.", "Up to 8 eV, the mean ε₂ of the transitions between bands has local peaks of 17 at 2.9 eV and 21 at 4.5 eV. It is already over 1 at 0.3 eV, the lowest energy that is looked at, so no onset is given. A clear window, in which it stays under 1 just above the plasmon, is looked for only where the plasmon lies under 5 eV.", "Between 0.5 and 5 eV, a small sphere of it in water absorbs with its most prominent peak at 1.95 eV, where its cross-section for each volume is 19 μm² per μm³ and ε is −2.9 + 11i. By 5 eV that cross-section has risen further, to 38. The sphere's plasmon needs ε₁ near −3.5 and a small ε₂."]}, "run_times": {"this_property": ["r²SCAN single point with independent-particle optics (4 atoms, 16×16×16 k-mesh, 70 bands, k·p interpolation between the k-points, spin-polarised): 1.7 min on 4 vCPUs (Intel Xeon)."]}}